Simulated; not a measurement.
{"formula": "ZnV2O4", "space_group": "I4_1/a", "property": "electronic permittivity and Born charges", "method": {"name": "HSE06 perturbation theory, with the ions held, on the structure from r²SCAN+U (U = 1 eV on V), in its magnetic order and averaged over that order's domains", "program": "dft", "known_error": "In our tests of HSE06 on 15 magnetic insulators, beside four in which it gave no value or didn't finish, the electronic permittivity was typically 6% from the measured one, and no crystal's mean error was much over 10%, except in two compounds of Eu, whose values were 20 and 51% too high."}, "notes": ["The indices and the reflectance, at normal incidence, hold well below the gap and above the vibrations, and the polarisability is by Clausius and Mossotti's relation. A single permittivity is a mean over directions, and the single index and the reflectance follow from the mean electronic permittivity. The principal indices are listed lowest first, and the birefringence is their spread.", "Tensors have x along a and y in the plane of a and b, and a Born tensor is that of the atom at its site's listed position, with a row for each direction of the field.", "The structure's stability wasn't tested in HSE06.", "The remaining notes are on the crystal's structure and ground state.", "In our tests on oxides, the gap in r²SCAN with a U missed measured ones by 0.5 eV on average, and was about as often too wide as too narrow.", "r²SCAN+U can choose the wrong magnetic order, or give one to a crystal that really has none.", "With a U, an order of the d orbitals can distort a crystal far more than it really does."], "caution": "Some of these results are doubtful; see the notes after them.", "structure": {"origin_choice": 2, "cell": {"a": 5.976, "c": 8.332}, "sites": [["Zn", "4a", 0, 0.25, 0.125], ["V", "8d", 0, 0, 0.5], ["O", "16f", 0.0077, 0.0194, 0.7397]], "relaxed_in": "r²SCAN+U (U = 1 eV on V)", "starting_structure": "a measured one from the Crystallography Open Database"}, "values": {"electronic_permittivity": 4.55, "refractive_index": 2.13, "principal_refractive_indices": [2.113, 2.113, 2.171], "birefringence": 0.057, "reflectance_below_the_gap": 0.131, "electronic_polarisability_Å3_per_formula_unit": 9.62, "electronic_permittivity_tensor": [[4.47, 0, 0], [0, 4.47, 0], [0, 0, 4.71]], "born_charges_e": [{"site": "Zn", "mean": 2.33, "tensor": [[2.32, 0.02, 0], [-0.02, 2.32, 0], [0, 0, 2.36]]}, {"site": "V", "mean": 3.22, "tensor": [[2.61, -0.49, -0.16], [-0.61, 3.62, 0.86], [-0.34, 0.84, 3.44]]}, {"site": "O", "mean": -2.19, "tensor": [[-2.15, -0.11, -0.11], [-0.04, -2.12, -0.07], [0.12, -0.06, -2.31]]}]}, "ground_state": {"method": "r²SCAN+U", "program": "dft", "energy_above_hull_meV_per_atom": 0, "magnetic_order": "antiferromagnetic"}, "notes_on_the_results": {"notes": ["Where the gap without exact exchange is narrow or closed, as it is here, HSE06's electronic permittivity can be far off.", "The remaining notes are on the crystal's structure and ground state.", "The crystal's relaxation began in space group Fd-3m with 14 atoms in the primitive cell, and didn't keep that symmetry."]}, "run_times": {"this_property": ["HSE06 single point (28 atoms, 3×3×3 k-mesh, spin-polarised): 14 min on 16 vCPUs (Intel Xeon).", "HSE06 DFPT permittivity and Born charges with their ground state (28 atoms, 3×3×3 k-mesh, spin-polarised): 33 min on 16 vCPUs (AMD EPYC).", "Together these used 13 vCPU-hours."]}}